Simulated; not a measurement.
{"formula": "CaRuIn4", "space_group": "Pmma", "property": "orbital make-up of the electronic states", "method": {"name": "r²SCAN, with Löwdin's projections of the states", "program": "our DFT code", "known_error": "In our tests on 61 crystals, our DFT code and VASP agreed within 0.05 eV on a centre and 1 point on a share nine times in ten, but another choice of orbitals often changes a share by 10 to 60% of itself, and typically moves a centre by 0.1 eV, or by 0.3 for an early metal's d and 0.7 for a metal's p."}, "notes": ["Our DFT code projects the states on free atoms' orbitals, made orthogonal by Löwdin's method, and our own script averages over energy, so counts and shares are approximate.", "A shell's centre is the mean energy of the middle 80% of its filled states, over all its element's atoms, and its marks are the means around their 10% and 90% points. Its count includes its share of the bonds, so a formally empty shell has one too.", "Energies are from the Fermi level, and states are counted down to −12 eV, or −17 for In 5s and In 5p. A shell may have gaps between its marks, so its centre is a mean and needn't be a level. Weight in a distant band can pull a mark far out, and the centre too.", "Densities of states are of both spins, and are converged to about 5%, except beside narrow peaks and in dips. Those at the Fermi level are averaged over about 0.1 eV, so beside a steep edge they take in its tail.", "The rest of the states lies in shells that aren't named, such as most elements' outer s, or in no orbital, as between the atoms. Most metals' empty p shells aren't projected on, so their neighbours' counts and shares take in part of that weight.", "The empty d shell of Ca is projected on for the shares, and not for the counts.", "The d shell of Ca is wide enough to take in part of the neighbours' states, so its weight at the Fermi level can be too high.", "These states are calculated without spin–orbit coupling, which would split In 5p."], "values": {"filled_shells": {"Ru 4d": {"electrons_per_atom": 7.6, "centre_eV": -1.7, "lower_mark_eV": -3.6, "upper_mark_eV": -0.5}, "In 5s": {"electrons_per_atom": 1.1, "centre_eV": -5.45, "lower_mark_eV": -8.4, "upper_mark_eV": -2.1}, "In 5p": {"electrons_per_atom": 2.1, "centre_eV": -2.84, "lower_mark_eV": -7.0, "upper_mark_eV": -0.4}}, "states_at_the_fermi_level_per_eV_per_atom": 0.58, "mean_states_per_eV_per_atom_in_ranges_from_the_fermi_level": {"−1.5 to 0 eV": 0.73, "−0.3 to 0 eV": 0.67, "0 to 0.3 eV": 0.4, "0 to 1.5 eV": 0.28}, "shares_at_the_fermi_level_percent": {"In 5p": 53, "Ru 4d": 31, "Ca 3d": 9, "In 5s": 4, "the rest": 4}, "states_at_the_fermi_level_per_eV_per_atom_of_its_element": {"Ca 3d": 0.32, "Ru 4d": 1.06, "In 5s": 0.037, "In 5p": 0.46}}, "structure": {"cell": {"a": 8.829, "b": 4.208, "c": 7.506}, "sites": [["Ca", "2e", 0.25, 0, 0.3986], ["Ru", "2e", 0.25, 0, 0.8103], ["In", "2a", 0, 0, 0], ["In", "2f", 0.25, 0.5, 0.0648], ["In", "4j", 0.0678, 0.5, 0.685]], "relaxed_in": "r²SCAN", "starting_structure": "a calculated one from the Alexandria database"}, "ground_state": {"method": "r²SCAN", "program": "our DFT code", "energy_above_hull_meV_per_atom": 70, "magnetic_order": "none"}, "notes_on_the_results": {"notes": ["Within 1.5 eV of the Fermi level the density of states, per eV and atom and averaged over about 0.1 eV, is highest (1.23) at the lower end of that range. Within 1.5 eV of the Fermi level it is lowest (0.17) at +1.00 eV."]}, "run_times": {"this_property": ["Our DFT code, r²SCAN single point with density of states, 2 runs (12 atoms, 180 k-points, 1,152-point k-mesh for the density of states): 34 s each on 16 vCPUs (AMD EPYC).", "Of these, the runs added for the analysis of the shells (methods run: r²SCAN) used 9.1 vCPU-minutes.", "Of these, the runs added for the analysis of the Fermi level (methods run: r²SCAN) used 9.1 vCPU-minutes.", "A calculation may also rest on runs that weren't added for it."]}}